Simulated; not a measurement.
{"formula": "LaRh3Zn2", "space_group": "P6/mmm", "property": "optical response and colour of a metal", "method": {"name": "r²SCAN", "program": "dft", "known_error": "In our tests on 21 metals, its reflectance near 633 nm missed the measured one by 4 percentage points in the median, but by 19 to 28 in copper, TiN and AuAl₂, and in an earlier test by 38 in VN."}, "notes": ["The spectrum is that of independent particles, without local fields or spin–orbit coupling. The free electrons' damping isn't calculated, but taken as 0.1 eV. The transitions between bands are smeared by 0.1 eV, and their lifetimes, which would smooth peaks and dips, are left out.", "A reflectance is a flat surface's at normal incidence, and the colour is that of its mirror reflection in daylight. They and ε are means over polarisations. The film is free-standing and has that mean ε, and the sunlight is AM1.5G. The sphere is far smaller than the wavelength, and a value for a range is a mean over photon energy. The dip is the lowest clear local minimum from 390 to 750 nm, and its place is only rough.", "r²SCAN misplaces the f levels of La, so the transitions from or to them are unreliable.", "The lowest plasmon is taken as the first energy at which ε₁ rises through zero with an ε₂ under 2, or under 5 if that zero is sharp. The strongest peak of energy loss can lie far higher. Over 8 eV ε₁ often grazes zero, so the plasmon can be many eV wide, and another zero could have counted. Its energy hasn't been tested against measurement."], "structure": {"cell": {"a": 5.497, "c": 3.948}, "sites": [["La", "1a", 0, 0, 0], ["Rh", "3g", 0.5, 0, 0.5], ["Zn", "2c", "1/3", "2/3", 0]], "relaxed_in": "r²SCAN", "starting_structure": "a calculated one from the Open Quantum Materials Database"}, "values": {"unscreened_plasma_energy_of_free_electrons_eV": 4.35, "least_unscreened_plasma_energy_over_polarisations_eV": 3.56, "polarisation_of_plasmon_and_onset": "along c", "lowest_plasmon_eV": 8.14, "interband_onset_eV": null, "reflectance_percent": {"450 nm": 50, "550 nm": 60, "633 nm": 62, "650 nm": 63}, "permittivity_at_633_nm": {"ε1": -8.7, "ε2": 17}, "dip_in_reflectance": {"wavelength_nm": 400, "reflectance_percent": 43}, "interband_ε2": {"0.5 eV": 45, "0.75 eV": 58, "1 eV": 54, "1.25 eV": 44, "1.5 eV": 30, "2 eV": 17, "3 eV": 10, "5 eV": 6.4}, "plasmonic_quality_−ε1/ε2_at_633_nm": 0.51, "colour_CIELAB": {"L*": 81, "a*": -1, "b*": 10, "C*": 10}, "sunlight_absorbed_by_an_opaque_piece_percent": 36, "daylight_through_a_10_nm_film_percent": 29, "width_of_hyperbolic_range_eV": 0.0, "absorption_of_a_small_sphere_in_water_um2_per_um3": {"400 to 700 nm": 20, "700 to 1350 nm": 3.8}, "mean_interband_ε2_from_800_to_2500_nm": 48}, "ground_state": {"method": "r²SCAN", "program": "dft", "energy_above_hull_meV_per_atom": 15, "magnetic_order": "none"}, "notes_on_the_results": {"notes": ["The free electrons' plasma energy is 4.35 eV (3.6 across c and 5.6 along c). The plasmon is given for light polarised along c, where the crystal conducts best. That polarisation's ε₁ first rises through zero at 3.06 eV, but with an ε₂ of 9.6 that is too damped to count as a plasmon. The lowest zero that is sharp, or has little loss, is the plasmon at 8.14 eV.", "Up to 8 eV, the mean ε₂ of the transitions between bands has a local peak of 62 at 0.8 eV. For light polarised along c, the ε₂ of the transitions between bands is already over 1 at 0.3 eV, the lowest energy that is looked at, so no onset is given. A clear window, in which it stays under 1 just above the plasmon, is looked for only where the plasmon lies under 5 eV.", "At 633 nm, by axis, ε is −5.4 + 15i across c and −15 + 20i along c. Depending on the polarisation, it reflects 58% across c and 71% along c, a contrast of 13 points.", "The absorption of a small sphere of it in water has no strong, clear peak between 0.5 and 5 eV, but rises to 82 μm² per μm³ by 5 eV. The sphere's plasmon needs ε₁ near −3.5 and a small ε₂.", "From 7.06 eV to 8 eV, the highest that is looked at, ε₁ is negative for one polarisation and positive for another, and that is the widest of several such stretches. But to count as hyperbolic it has to be larger in size than ε₂ in both, and no such range is 0.05 eV wide. Within that stretch it comes nearest at 7.68 eV, where ε is 0.69 + 3.4i across c and −0.42 + 2.0i along c."]}, "run_times": {"this_property": ["r²SCAN single point with independent-particle optics (6 atoms, 704 k-points, 103 bands, k·p interpolation between the k-points): 77 s on 4 vCPUs (AMD EPYC)."]}}